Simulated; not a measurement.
{"material": "amorphous Zr₀.₈Sr₀.₂O₁.₈ on GaN", "family": "amorphous insulators on GaN and silicon carbide", "design": {"channel": "GaN", "host": "Zr", "guest": "Sr", "share": 0.2, "nitrogen": 0}, "what": "one periodic stack of amorphous Zr₀.₈Sr₀.₂O₁.₈ and GaN(0001), with two interfaces", "formula": "Ga120Sr7Zr28H18N120O72", "method": "Quenched from the melt with the learned potential PET-MAD, and partly relaxed in r²SCAN with the channel's inner planes held. The barriers use this stack's line-up, HSE06 edges for the channel, and dielectric-dependent PBE0 edges for the vibrating glass. The channel is two mirrored halves, whose backs are capped with hydrogen and face each other across a gap.", "check_against_measurements": {"summary": "Barriers for holes were compared with 18 photoemission values from three groups, mostly of simple oxides on GaN. A change of insulator within one group's values was 0.63 eV off, against 1.03 eV for predicting no change, but among the metal oxides alone it was hardly better than predicting no change. Barriers for electrons failed the same check (1.6 eV off, no better than no change), and oxynitrides, the interface's own dipole and the other properties are unchecked.", "properties": {"barrier for holes": {"bar": "missed, with an error in a change of 0.63 eV, where 0.5 was allowed and predicting no change gives 1.03", "least_change_taken_as_resolved": "0.65 eV"}}, "failed": {"barrier for electrons": "an error in a change of 1.63 eV, against a bar of 0.50 and 1.60 for predicting no change"}}, "known_limit": "Against 12 measured cases on GaN and SiC, ten of this method's conduction edges were within about 0.8 eV, as often high as low. MgO's was about 3 eV too low, and that of an oxide of Al and Ti 1.5 eV too high. So a change in the barrier for electrons between insulators was no better than predicting none.", "caveats": ["By our own rule, a cell is partly crystallised if its cations' strongest Bragg peak is over half a perfect crystal's. Glassy ones have 0.15 to 0.4 of it, and some lie between.", "The hybrid's gaps of these glasses can miss those of real films by about 2 eV either way. Silica's is 9.9 eV against a measured 8.9 (Afanas'ev and Stesmans, 2000), and MgO's barriers on GaN are 2.3 eV for holes and 0.1 for electrons, against a measured 1.2 and 2.8 (Supardan and colleagues, 2019)."], "against_photoemission": "This very pair wasn't compared. In the check's ZrO₂ on GaN, the insulator's conduction edge over the channel's valence edge is 0.32 eV below one group's measured value, and the barrier for holes is 0.75 eV above one group's measured value. This design may miss by another amount.", "quench_ps": 13.8, "partly_crystallised": false, "strongest_bragg_peak_of_the_cations": 0.314, "barriers_ev": {"electrons": 1.311, "holes": 1.36}, "r2scan_gap_at_one_k_point_ev": 2.416, "largest_force_left_ev_angstrom": 0.373, "structure_from_learned_potential": {"lattice_angstrom": [[9.567, 5.524, 0.0], [-9.567, 5.524, 0.0], [0.0, 0.0, 44.917]], "sites_fractional": [["Ga", 0.0061, 0.5045, 0.6198], ["Ga", 0.1694, 0.8354, 0.6254], ["Ga", 0.9999, 0.0033, 0.6268], ["Ga", 0.1656, 0.336, 0.625], ["Ga", 0.3382, 0.674, 0.6247], ["Ga", 0.3267, 0.1673, 0.6256], ["Ga", 0.4985, 0.4992, 0.6243], ["Ga", 0.6682, 0.8354, 0.6268], ["Ga", 0.5029, 0.0041, 0.6252], ["Ga", 0.6725, 0.3387, 0.6216], ["Ga", 0.8348, 0.6709, 0.6249], ["Ga", 0.8364, 0.1686, 0.6211], ["N", 0.1735, 0.6742, 0.6093], ["N", 0.3347, 0.0038, 0.6114], ["N", 0.1627, 0.1683, 0.6105], ["N", 0.3336, 0.5034, 0.6109], ["N", 0.505, 0.8379, 0.6108], ["N", 0.4989, 0.3318, 0.6108], ["N", 0.6666, 0.6686, 0.611], ["N", 0.8333, 0.9982, 0.6107], ["N", 0.6679, 0.1683, 0.6094], ["N", 0.8382, 0.5083, 0.6091], ["N", 0.0024, 0.8379, 0.6113], ["N", 0.0023, 0.3342, 0.608], ["Ga", 0.1687, 0.6689, 0.5663], ["Ga", 0.3335, 0.0007, 0.5675], ["Ga", 0.1655, 0.1665, 0.5672], ["Ga", 0.333, 0.5004, 0.5672], ["Ga", 0.5012, 0.834, 0.5673], ["Ga", 0.4989, 0.3327, 0.567], ["Ga", 0.6668, 0.6674, 0.5674], ["Ga", 0.8334, 0.9984, 0.5671], ["Ga", 0.6662, 0.1661, 0.5662], ["Ga", 0.8339, 0.5019, 0.566], ["Ga", 0.0005, 0.8343, 0.5675], ["Ga", 0.0009, 0.333, 0.5655], ["N", 0.0, 0.5, 0.5526], ["N", 0.1667, 0.8333, 0.5526], ["N", 0.0, 0.0, 0.5526], ["N", 0.1667, 0.3333, 0.5526], ["N", 0.3333, 0.6667, 0.5526], ["N", 0.3333, 0.1667, 0.5526], ["N", 0.5, 0.5, 0.5526], ["N", 0.6667, 0.8333, 0.5526], ["N", 0.5, 0.0, 0.5526], ["N", 0.6667, 0.3333, 0.5526], ["N", 0.8333, 0.6667, 0.5526], ["N", 0.8333, 0.1667, 0.5526], ["Ga", 0.0, 0.5, 0.509], ["Ga", 0.1667, 0.8333, 0.509], ["Ga", 0.0, 0.0, 0.509], ["Ga", 0.1667, 0.3333, 0.509], ["Ga", 0.3333, 0.6667, 0.509], ["Ga", 0.3333, 0.1667, 0.509], ["Ga", 0.5, 0.5, 0.509], ["Ga", 0.6667, 0.8333, 0.509], ["Ga", 0.5, 0.0, 0.509], ["Ga", 0.6667, 0.3333, 0.509], ["Ga", 0.8333, 0.6667, 0.509], ["Ga", 0.8333, 0.1667, 0.509], ["N", 0.1667, 0.6667, 0.4948], ["N", 0.3333, 1.0, 0.4948], ["N", 0.1667, 0.1667, 0.4948], ["N", 0.3333, 0.5, 0.4948], ["N", 0.5, 0.8333, 0.4948], ["N", 0.5, 0.3333, 0.4948], ["N", 0.6667, 0.6667, 0.4948], ["N", 0.8333, 1.0, 0.4948], ["N", 0.6667, 0.1667, 0.4948], ["N", 0.8333, 0.5, 0.4948], ["N", 0.0, 0.8333, 0.4948], ["N", 1.0, 0.3333, 0.4948], ["Ga", 0.1667, 0.6667, 0.4512], ["Ga", 0.3333, 1.0, 0.4512], ["Ga", 0.1667, 0.1667, 0.4512], ["Ga", 0.3333, 0.5, 0.4512], ["Ga", 0.5, 0.8333, 0.4512], ["Ga", 0.5, 0.3333, 0.4512], ["Ga", 0.6667, 0.6667, 0.4512], ["Ga", 0.8333, 1.0, 0.4512], ["Ga", 0.6667, 0.1667, 0.4512], ["Ga", 0.8333, 0.5, 0.4512], ["Ga", 0.0, 0.8333, 0.4512], ["Ga", 1.0, 0.3333, 0.4512], ["N", 0.0, 0.5, 0.4369], ["N", 0.1667, 0.8333, 0.4369], ["N", 0.0, 0.0, 0.4369], ["N", 0.1667, 0.3333, 0.4369], ["N", 0.3333, 0.6667, 0.4369], ["N", 0.3333, 0.1667, 0.4369], ["N", 0.5, 0.5, 0.4369], ["N", 0.6667, 0.8333, 0.4369], ["N", 0.5, 0.0, 0.4369], ["N", 0.6667, 0.3333, 0.4369], ["N", 0.8333, 0.6667, 0.4369], ["N", 0.8333, 0.1667, 0.4369], ["Ga", 0.0, 0.5, 0.3934], ["Ga", 0.1667, 0.8333, 0.3934], ["Ga", 0.0, 0.0, 0.3934], ["Ga", 0.1667, 0.3333, 0.3934], ["Ga", 0.3333, 0.6667, 0.3934], ["Ga", 0.3333, 0.1667, 0.3934], ["Ga", 0.5, 0.5, 0.3934], ["Ga", 0.6667, 0.8333, 0.3934], ["Ga", 0.5, 0.0, 0.3934], ["Ga", 0.6667, 0.3333, 0.3934], ["Ga", 0.8333, 0.6667, 0.3934], ["Ga", 0.8333, 0.1667, 0.3934], ["N", 0.1667, 0.6667, 0.3791], ["N", 0.3333, 1.0, 0.3791], ["N", 0.1667, 0.1667, 0.3791], ["N", 0.3333, 0.5, 0.3791], ["N", 0.5, 0.8333, 0.3791], ["N", 0.5, 0.3333, 0.3791], ["N", 0.6667, 0.6667, 0.3791], ["N", 0.8333, 1.0, 0.3791], ["N", 0.6667, 0.1667, 0.3791], ["N", 0.8333, 0.5, 0.3791], ["N", 0.0, 0.8333, 0.3791], ["N", 1.0, 0.3333, 0.3791], ["H", 0.3333, 1.0, 0.3564], ["H", 0.1667, 0.1667, 0.3564], ["H", 0.3333, 0.5, 0.3564], ["H", 0.5, 0.8333, 0.3564], ["H", 0.6667, 0.6667, 0.3564], ["H", 0.6667, 0.1667, 0.3564], ["H", 0.8333, 0.5, 0.3564], ["H", 0.0, 0.8333, 0.3564], ["H", 1.0, 0.3333, 0.3564], ["Ga", 0.0002, 0.4979, 0.9997], ["Ga", 0.1637, 0.8291, 0.0006], ["Ga", 0.998, 0.998, 0.9999], ["Ga", 0.1727, 0.3317, 0.001], ["Ga", 0.334, 0.6642, 0.0], ["Ga", 0.3306, 0.163, 0.9994], ["Ga", 0.499, 0.4969, 0.9989], ["Ga", 0.6653, 0.8275, 0.9993], ["Ga", 0.4968, 0.9979, 0.0007], ["Ga", 0.6638, 0.3295, 0.0003], ["Ga", 0.8307, 0.6638, 0.9992], ["Ga", 0.8233, 0.1564, 0.0019], ["N", 0.1658, 0.6635, 0.0145], ["N", 0.3297, 0.9964, 0.0141], ["N", 0.1651, 0.1621, 0.0147], ["N", 0.336, 0.4998, 0.0147], ["N", 0.5006, 0.8322, 0.0139], ["N", 0.497, 0.3306, 0.0139], ["N", 0.665, 0.6621, 0.0137], ["N", 0.8303, 0.9931, 0.0148], ["N", 0.6618, 0.164, 0.0154], ["N", 0.8334, 0.4987, 0.0139], ["N", 0.9966, 0.8293, 0.014], ["N", 0.9982, 0.3276, 0.0124], ["Ga", 0.1667, 0.6663, 0.0578], ["Ga", 0.333, 0.9999, 0.0577], ["Ga", 0.1666, 0.1657, 0.0578], ["Ga", 0.3344, 0.5004, 0.0579], ["Ga", 0.5004, 0.8332, 0.0575], ["Ga", 0.4995, 0.3332, 0.0574], ["Ga", 0.6665, 0.666, 0.0574], ["Ga", 0.833, 0.9985, 0.0579], ["Ga", 0.6658, 0.1666, 0.0583], ["Ga", 0.8336, 0.5003, 0.0575], ["Ga", 0.9994, 0.8327, 0.0575], ["Ga", 0.0001, 0.3329, 0.0572], ["N", 0.0, 0.5, 0.0721], ["N", 0.1667, 0.8333, 0.0721], ["N", 0.0, 0.0, 0.0721], ["N", 0.1667, 0.3333, 0.0721], ["N", 0.3333, 0.6667, 0.0721], ["N", 0.3333, 0.1667, 0.0721], ["N", 0.5, 0.5, 0.0721], ["N", 0.6667, 0.8333, 0.0721], ["N", 0.5, 0.0, 0.0721], ["N", 0.6667, 0.3333, 0.0721], ["N", 0.8333, 0.6667, 0.0721], ["N", 0.8333, 0.1667, 0.0721], ["Ga", 0.0, 0.5, 0.1156], ["Ga", 0.1667, 0.8333, 0.1156], ["Ga", 0.0, 0.0, 0.1156], ["Ga", 0.1667, 0.3333, 0.1156], ["Ga", 0.3333, 0.6667, 0.1156], ["Ga", 0.3333, 0.1667, 0.1156], ["Ga", 0.5, 0.5, 0.1156], ["Ga", 0.6667, 0.8333, 0.1156], ["Ga", 0.5, 0.0, 0.1156], ["Ga", 0.6667, 0.3333, 0.1156], ["Ga", 0.8333, 0.6667, 0.1156], ["Ga", 0.8333, 0.1667, 0.1156], ["N", 0.1667, 0.6667, 0.1299], ["N", 0.3333, 1.0, 0.1299], ["N", 0.1667, 0.1667, 0.1299], ["N", 0.3333, 0.5, 0.1299], ["N", 0.5, 0.8333, 0.1299], ["N", 0.5, 0.3333, 0.1299], ["N", 0.6667, 0.6667, 0.1299], ["N", 0.8333, 1.0, 0.1299], ["N", 0.6667, 0.1667, 0.1299], ["N", 0.8333, 0.5, 0.1299], ["N", 0.0, 0.8333, 0.1299], ["N", 1.0, 0.3333, 0.1299], ["Ga", 0.1667, 0.6667, 0.1735], ["Ga", 0.3333, 1.0, 0.1735], ["Ga", 0.1667, 0.1667, 0.1735], ["Ga", 0.3333, 0.5, 0.1735], ["Ga", 0.5, 0.8333, 0.1735], ["Ga", 0.5, 0.3333, 0.1735], ["Ga", 0.6667, 0.6667, 0.1735], ["Ga", 0.8333, 1.0, 0.1735], ["Ga", 0.6667, 0.1667, 0.1735], ["Ga", 0.8333, 0.5, 0.1735], ["Ga", 0.0, 0.8333, 0.1735], ["Ga", 1.0, 0.3333, 0.1735], ["N", 0.0, 0.5, 0.1877], ["N", 0.1667, 0.8333, 0.1877], ["N", 0.0, 0.0, 0.1877], ["N", 0.1667, 0.3333, 0.1877], ["N", 0.3333, 0.6667, 0.1877], ["N", 0.3333, 0.1667, 0.1877], ["N", 0.5, 0.5, 0.1877], ["N", 0.6667, 0.8333, 0.1877], ["N", 0.5, 0.0, 0.1877], ["N", 0.6667, 0.3333, 0.1877], ["N", 0.8333, 0.6667, 0.1877], ["N", 0.8333, 0.1667, 0.1877], ["Ga", 0.0, 0.5, 0.2313], ["Ga", 0.1667, 0.8333, 0.2313], ["Ga", 0.0, 0.0, 0.2313], ["Ga", 0.1667, 0.3333, 0.2313], ["Ga", 0.3333, 0.6667, 0.2313], ["Ga", 0.3333, 0.1667, 0.2313], ["Ga", 0.5, 0.5, 0.2313], ["Ga", 0.6667, 0.8333, 0.2313], ["Ga", 0.5, 0.0, 0.2313], ["Ga", 0.6667, 0.3333, 0.2313], ["Ga", 0.8333, 0.6667, 0.2313], ["Ga", 0.8333, 0.1667, 0.2313], ["N", 0.1667, 0.6667, 0.2455], ["N", 0.3333, 1.0, 0.2455], ["N", 0.1667, 0.1667, 0.2455], ["N", 0.3333, 0.5, 0.2455], ["N", 0.5, 0.8333, 0.2455], ["N", 0.5, 0.3333, 0.2455], ["N", 0.6667, 0.6667, 0.2455], ["N", 0.8333, 1.0, 0.2455], ["N", 0.6667, 0.1667, 0.2455], ["N", 0.8333, 0.5, 0.2455], ["N", 0.0, 0.8333, 0.2455], ["N", 1.0, 0.3333, 0.2455], ["H", 0.3333, 1.0, 0.2682], ["H", 0.1667, 0.1667, 0.2682], ["H", 0.3333, 0.5, 0.2682], ["H", 0.5, 0.8333, 0.2682], ["H", 0.6667, 0.6667, 0.2682], ["H", 0.6667, 0.1667, 0.2682], ["H", 0.8333, 0.5, 0.2682], ["H", 0.0, 0.8333, 0.2682], ["H", 1.0, 0.3333, 0.2682], ["O", 0.0041, 0.5053, 0.9578], ["O", 0.9812, 0.7258, 0.7295], ["O", 0.6486, 0.8066, 0.9575], ["O", 0.6009, 0.5069, 0.8334], ["O", 0.8436, 0.2065, 0.7963], ["O", 0.5753, 0.0733, 0.9026], ["O", 0.1812, 0.5616, 0.8943], ["Zr", 0.7915, 0.5983, 0.7505], ["Sr", 0.9712, 0.3053, 0.7521], ["O", 0.168, 0.5069, 0.7754], ["Zr", 0.8081, 0.7108, 0.8226], ["Zr", 0.9983, 0.9331, 0.7588], ["Zr", 0.3286, 0.5448, 0.753], ["O", 0.9966, 0.989, 0.9591], ["O", 0.3768, 0.4372, 0.7867], ["O", 0.8354, 0.47, 0.769], ["O", 0.2993, 0.1742, 0.6659], ["O", 0.6497, 0.7661, 0.8404], ["O", 0.5092, 0.5015, 0.665], ["O", 0.828, 0.9447, 0.7807], ["O", 0.6808, 0.5025, 0.7146], ["Zr", 0.4964, 0.602, 0.8161], ["O", 0.3251, 0.8488, 0.9114], ["Zr", 0.6508, 0.8079, 0.7562], ["O", 0.5041, 0.4968, 0.9568], ["O", 0.2059, 0.3317, 0.9609], ["O", 0.8793, 0.6, 0.8412], ["Zr", 0.6413, 0.9709, 0.9354], ["Zr", 0.9182, 0.1029, 0.8139], ["O", 0.0079, 0.4713, 0.714], ["Zr", 0.4433, 0.8659, 0.6989], ["O", 0.1528, 0.821, 0.9589], ["O", 0.13, 0.0016, 0.7205], ["O", 0.856, 0.3582, 0.9067], ["O", 0.6695, 0.6464, 0.7822], ["O", 0.2978, 0.6837, 0.7236], ["O", 0.42, 0.1936, 0.7851], ["Zr", 0.6324, 0.6471, 0.9254], ["Zr", 0.7523, 0.2019, 0.8787], ["Zr", 0.1804, 0.2039, 0.6976], ["Zr", 0.2885, 0.251, 0.8054], ["O", 0.9941, 0.0039, 0.6693], ["O", 0.7762, 0.1927, 0.7141], ["O", 0.8115, 0.067, 0.9045], ["O", 0.5955, 0.799, 0.9011], ["O", 0.6222, 0.921, 0.7228], ["O", 0.4319, 0.2302, 0.9043], ["O", 0.1766, 0.9817, 0.9088], ["Zr", 0.8578, 0.3468, 0.6846], ["O", 0.7808, 0.0666, 0.8487], ["O", 0.9837, 0.3836, 0.8566], ["Zr", 0.3207, 0.0769, 0.7484], ["O", 0.6799, 0.3407, 0.96], ["O", 0.7103, 0.3556, 0.6617], ["O", 0.3353, 0.5437, 0.8435], ["Zr", 0.3817, 0.0458, 0.9266], ["O", 0.8123, 0.8212, 0.7269], ["Sr", 0.1056, 0.6797, 0.7714], ["Zr", 0.6444, 0.642, 0.6911], ["O", 0.5304, 0.6421, 0.7275], ["O", 0.3421, 0.6926, 0.6663], ["O", 0.4743, 0.7226, 0.7821], ["O", 0.6981, 0.5124, 0.9038], ["Zr", 0.8085, 0.0341, 0.6961], ["O", 0.8382, 0.8069, 0.9045], ["O", 0.9239, 0.9106, 0.8426], ["Zr", 0.185, 0.5245, 0.6902], ["O", 0.1708, 0.3471, 0.6664], ["O", 0.0291, 0.4903, 0.6595], ["O", 0.178, 0.2887, 0.9005], ["O", 0.6508, 0.2839, 0.8574], ["O", 0.6749, 0.8386, 0.6692], ["Zr", 0.0079, 0.8542, 0.9331], ["O", 0.102, 0.1212, 0.7823], ["O", 0.0035, 0.6629, 0.9096], ["O", 0.5077, 0.0043, 0.666], ["Sr", 0.6827, 0.3033, 0.8041], ["O", 0.9817, 0.1233, 0.7201], ["Zr", 0.0132, 0.8342, 0.6903], ["Sr", 0.3906, 0.7658, 0.8697], ["O", 0.3604, 0.2422, 0.8451], ["O", 0.1714, 0.7492, 0.8502], ["Sr", 0.1689, 0.9752, 0.8571], ["O", 0.4919, 0.9987, 0.959], ["Zr", 0.5407, 0.3794, 0.8723], ["Zr", 0.8196, 0.4818, 0.9347], ["O", 0.3407, 0.1655, 0.9579], ["O", 0.4628, 0.4923, 0.8995], ["Zr", 0.7748, 0.9043, 0.8752], ["O", 0.1533, 0.8241, 0.6665], ["O", 0.3208, 0.6593, 0.9596], ["O", 0.4139, 0.0044, 0.7229], ["O", 0.855, 0.1773, 0.6623], ["Sr", 0.5131, 0.2479, 0.692], ["Zr", 0.3408, 0.3298, 0.9313], ["Zr", 0.0174, 0.5851, 0.8689], ["O", 0.8243, 0.6632, 0.9562], ["Sr", 0.9933, 0.2661, 0.9359], ["O", 0.2188, 0.4009, 0.7208], ["Zr", 0.1673, 0.3923, 0.8657], ["Zr", 0.1892, 0.6739, 0.9337], ["O", 0.3415, 0.2445, 0.7254], ["O", 0.9282, 0.7581, 0.7858], ["O", 0.1779, 0.9276, 0.7729], ["O", 0.8347, 0.6939, 0.6669], ["O", 0.7839, 0.1133, 0.962], ["O", 0.1141, 0.2387, 0.8326]]}, "structure_after_r2scan": {"lattice_angstrom": [[9.567, 5.524, 0.0], [-9.567, 5.524, 0.0], [0.0, 0.0, 44.917]], "sites_fractional": [["Ga", 0.0061, 0.5054, 0.6194], ["Ga", 0.168, 0.8357, 0.6255], ["Ga", 0.9991, 0.0037, 0.6273], ["Ga", 0.1652, 0.3367, 0.6253], ["Ga", 0.3374, 0.6746, 0.6241], ["Ga", 0.3264, 0.1683, 0.6263], ["Ga", 0.4983, 0.5005, 0.6248], ["Ga", 0.6663, 0.836, 0.6276], ["Ga", 0.5023, 0.0051, 0.6249], ["Ga", 0.6722, 0.3399, 0.6221], ["Ga", 0.834, 0.6718, 0.6253], ["Ga", 0.836, 0.1682, 0.6213], ["N", 0.1729, 0.6753, 0.609], ["N", 0.3337, 0.0046, 0.6115], ["N", 0.1623, 0.1688, 0.6109], ["N", 0.3331, 0.5036, 0.6109], ["N", 0.5049, 0.8392, 0.6107], ["N", 0.4987, 0.3331, 0.6111], ["N", 0.6662, 0.67, 0.6113], ["N", 0.8323, 0.9977, 0.611], ["N", 0.6685, 0.1699, 0.6096], ["N", 0.8379, 0.5092, 0.6093], ["N", 0.0013, 0.8385, 0.6114], ["N", 0.0018, 0.3341, 0.6081], ["Ga", 0.1687, 0.6693, 0.5662], ["Ga", 0.3333, 0.0008, 0.5677], ["Ga", 0.1655, 0.1666, 0.5675], ["Ga", 0.333, 0.5003, 0.5673], ["Ga", 0.5015, 0.8344, 0.5673], ["Ga", 0.4988, 0.3328, 0.5673], ["Ga", 0.6668, 0.6677, 0.5676], ["Ga", 0.8333, 0.9983, 0.5673], ["Ga", 0.6664, 0.1665, 0.5664], ["Ga", 0.8336, 0.502, 0.5661], ["Ga", 0.0003, 0.8344, 0.5677], ["Ga", 0.0009, 0.3328, 0.5657], ["N", 0.0, 0.5, 0.5526], ["N", 0.1667, 0.8333, 0.5526], ["N", 0.0, 0.0, 0.5526], ["N", 0.1667, 0.3333, 0.5526], ["N", 0.3333, 0.6667, 0.5526], ["N", 0.3333, 0.1667, 0.5526], ["N", 0.5, 0.5, 0.5526], ["N", 0.6667, 0.8333, 0.5526], ["N", 0.5, 0.0, 0.5526], ["N", 0.6667, 0.3333, 0.5526], ["N", 0.8333, 0.6667, 0.5526], ["N", 0.8333, 0.1667, 0.5526], ["Ga", 0.0, 0.5, 0.509], ["Ga", 0.1667, 0.8333, 0.509], ["Ga", 0.0, 0.0, 0.509], ["Ga", 0.1667, 0.3333, 0.509], ["Ga", 0.3333, 0.6667, 0.509], ["Ga", 0.3333, 0.1667, 0.509], ["Ga", 0.5, 0.5, 0.509], ["Ga", 0.6667, 0.8333, 0.509], ["Ga", 0.5, 0.0, 0.509], ["Ga", 0.6667, 0.3333, 0.509], ["Ga", 0.8333, 0.6667, 0.509], ["Ga", 0.8333, 0.1667, 0.509], ["N", 0.1667, 0.6667, 0.4948], ["N", 0.3333, 1.0, 0.4948], ["N", 0.1667, 0.1667, 0.4948], ["N", 0.3333, 0.5, 0.4948], ["N", 0.5, 0.8333, 0.4948], ["N", 0.5, 0.3333, 0.4948], ["N", 0.6667, 0.6667, 0.4948], ["N", 0.8333, 1.0, 0.4948], ["N", 0.6667, 0.1667, 0.4948], ["N", 0.8333, 0.5, 0.4948], ["N", 0.0, 0.8333, 0.4948], ["N", 1.0, 0.3333, 0.4948], ["Ga", 0.1667, 0.6667, 0.4512], ["Ga", 0.3333, 1.0, 0.4512], ["Ga", 0.1667, 0.1667, 0.4512], ["Ga", 0.3333, 0.5, 0.4512], ["Ga", 0.5, 0.8333, 0.4512], ["Ga", 0.5, 0.3333, 0.4512], ["Ga", 0.6667, 0.6667, 0.4512], ["Ga", 0.8333, 1.0, 0.4512], ["Ga", 0.6667, 0.1667, 0.4512], ["Ga", 0.8333, 0.5, 0.4512], ["Ga", 0.0, 0.8333, 0.4512], ["Ga", 1.0, 0.3333, 0.4512], ["N", 0.0, 0.5, 0.4369], ["N", 0.1667, 0.8333, 0.4369], ["N", 0.0, 0.0, 0.4369], ["N", 0.1667, 0.3333, 0.4369], ["N", 0.3333, 0.6667, 0.4369], ["N", 0.3333, 0.1667, 0.4369], ["N", 0.5, 0.5, 0.4369], ["N", 0.6667, 0.8333, 0.4369], ["N", 0.5, 0.0, 0.4369], ["N", 0.6667, 0.3333, 0.4369], ["N", 0.8333, 0.6667, 0.4369], ["N", 0.8333, 0.1667, 0.4369], ["Ga", 0.0, 0.5, 0.3934], ["Ga", 0.1667, 0.8333, 0.3934], ["Ga", 0.0, 0.0, 0.3934], ["Ga", 0.1667, 0.3333, 0.3934], ["Ga", 0.3333, 0.6667, 0.3934], ["Ga", 0.3333, 0.1667, 0.3934], ["Ga", 0.5, 0.5, 0.3934], ["Ga", 0.6667, 0.8333, 0.3934], ["Ga", 0.5, 0.0, 0.3934], ["Ga", 0.6667, 0.3333, 0.3934], ["Ga", 0.8333, 0.6667, 0.3934], ["Ga", 0.8333, 0.1667, 0.3934], ["N", 0.1667, 0.6667, 0.3791], ["N", 0.3333, 1.0, 0.3791], ["N", 0.1667, 0.1667, 0.3791], ["N", 0.3333, 0.5, 0.3791], ["N", 0.5, 0.8333, 0.3791], ["N", 0.5, 0.3333, 0.3791], ["N", 0.6667, 0.6667, 0.3791], ["N", 0.8333, 1.0, 0.3791], ["N", 0.6667, 0.1667, 0.3791], ["N", 0.8333, 0.5, 0.3791], ["N", 0.0, 0.8333, 0.3791], ["N", 1.0, 0.3333, 0.3791], ["H", 0.3333, 1.0, 0.3564], ["H", 0.1667, 0.1667, 0.3564], ["H", 0.3333, 0.5, 0.3564], ["H", 0.5, 0.8333, 0.3564], ["H", 0.6667, 0.6667, 0.3564], ["H", 0.6667, 0.1667, 0.3564], ["H", 0.8333, 0.5, 0.3564], ["H", 0.0, 0.8333, 0.3564], ["H", 1.0, 0.3333, 0.3564], ["Ga", 0.0008, 0.4976, 0.9999], ["Ga", 0.1635, 0.8281, 0.001], ["Ga", 0.9988, 0.9976, 0.0002], ["Ga", 0.1734, 0.3313, 0.0003], ["Ga", 0.3341, 0.6638, 0.0004], ["Ga", 0.3328, 0.1635, 0.9991], ["Ga", 0.5001, 0.4973, 0.9992], ["Ga", 0.6658, 0.8279, 0.9997], ["Ga", 0.4976, 0.9979, 0.0006], ["Ga", 0.6649, 0.3295, 0.0005], ["Ga", 0.8313, 0.6639, 0.9996], ["Ga", 0.8249, 0.1568, 0.0017], ["N", 0.1661, 0.6629, 0.0148], ["N", 0.3305, 0.9967, 0.014], ["N", 0.1671, 0.1625, 0.0144], ["N", 0.3362, 0.4989, 0.0146], ["N", 0.5009, 0.8322, 0.0141], ["N", 0.4982, 0.3307, 0.0139], ["N", 0.6655, 0.6624, 0.014], ["N", 0.8312, 0.9935, 0.0149], ["N", 0.6628, 0.1637, 0.0154], ["N", 0.8341, 0.4987, 0.014], ["N", 0.9971, 0.8291, 0.0144], ["N", 0.9996, 0.3276, 0.0125], ["Ga", 0.1667, 0.6663, 0.0579], ["Ga", 0.3331, 0.0001, 0.0576], ["Ga", 0.167, 0.166, 0.0576], ["Ga", 0.3342, 0.5002, 0.0578], ["Ga", 0.5004, 0.8334, 0.0576], ["Ga", 0.4996, 0.3332, 0.0574], ["Ga", 0.6665, 0.6661, 0.0575], ["Ga", 0.833, 0.9986, 0.058], ["Ga", 0.6658, 0.1665, 0.0583], ["Ga", 0.8337, 0.5004, 0.0575], ["Ga", 0.9993, 0.8326, 0.0577], ["Ga", 0.0003, 0.3329, 0.0572], ["N", 0.0, 0.5, 0.0721], ["N", 0.1667, 0.8333, 0.0721], ["N", 0.0, 0.0, 0.0721], ["N", 0.1667, 0.3333, 0.0721], ["N", 0.3333, 0.6667, 0.0721], ["N", 0.3333, 0.1667, 0.0721], ["N", 0.5, 0.5, 0.0721], ["N", 0.6667, 0.8333, 0.0721], ["N", 0.5, 0.0, 0.0721], ["N", 0.6667, 0.3333, 0.0721], ["N", 0.8333, 0.6667, 0.0721], ["N", 0.8333, 0.1667, 0.0721], ["Ga", 0.0, 0.5, 0.1156], ["Ga", 0.1667, 0.8333, 0.1156], ["Ga", 0.0, 0.0, 0.1156], ["Ga", 0.1667, 0.3333, 0.1156], ["Ga", 0.3333, 0.6667, 0.1156], ["Ga", 0.3333, 0.1667, 0.1156], ["Ga", 0.5, 0.5, 0.1156], ["Ga", 0.6667, 0.8333, 0.1156], ["Ga", 0.5, 0.0, 0.1156], ["Ga", 0.6667, 0.3333, 0.1156], ["Ga", 0.8333, 0.6667, 0.1156], ["Ga", 0.8333, 0.1667, 0.1156], ["N", 0.1667, 0.6667, 0.1299], ["N", 0.3333, 1.0, 0.1299], ["N", 0.1667, 0.1667, 0.1299], ["N", 0.3333, 0.5, 0.1299], ["N", 0.5, 0.8333, 0.1299], ["N", 0.5, 0.3333, 0.1299], ["N", 0.6667, 0.6667, 0.1299], ["N", 0.8333, 1.0, 0.1299], ["N", 0.6667, 0.1667, 0.1299], ["N", 0.8333, 0.5, 0.1299], ["N", 0.0, 0.8333, 0.1299], ["N", 1.0, 0.3333, 0.1299], ["Ga", 0.1667, 0.6667, 0.1735], ["Ga", 0.3333, 1.0, 0.1735], ["Ga", 0.1667, 0.1667, 0.1735], ["Ga", 0.3333, 0.5, 0.1735], ["Ga", 0.5, 0.8333, 0.1735], ["Ga", 0.5, 0.3333, 0.1735], ["Ga", 0.6667, 0.6667, 0.1735], ["Ga", 0.8333, 1.0, 0.1735], ["Ga", 0.6667, 0.1667, 0.1735], ["Ga", 0.8333, 0.5, 0.1735], ["Ga", 0.0, 0.8333, 0.1735], ["Ga", 1.0, 0.3333, 0.1735], ["N", 0.0, 0.5, 0.1877], ["N", 0.1667, 0.8333, 0.1877], ["N", 0.0, 0.0, 0.1877], ["N", 0.1667, 0.3333, 0.1877], ["N", 0.3333, 0.6667, 0.1877], ["N", 0.3333, 0.1667, 0.1877], ["N", 0.5, 0.5, 0.1877], ["N", 0.6667, 0.8333, 0.1877], ["N", 0.5, 0.0, 0.1877], ["N", 0.6667, 0.3333, 0.1877], ["N", 0.8333, 0.6667, 0.1877], ["N", 0.8333, 0.1667, 0.1877], ["Ga", 0.0, 0.5, 0.2313], ["Ga", 0.1667, 0.8333, 0.2313], ["Ga", 0.0, 0.0, 0.2313], ["Ga", 0.1667, 0.3333, 0.2313], ["Ga", 0.3333, 0.6667, 0.2313], ["Ga", 0.3333, 0.1667, 0.2313], ["Ga", 0.5, 0.5, 0.2313], ["Ga", 0.6667, 0.8333, 0.2313], ["Ga", 0.5, 0.0, 0.2313], ["Ga", 0.6667, 0.3333, 0.2313], ["Ga", 0.8333, 0.6667, 0.2313], ["Ga", 0.8333, 0.1667, 0.2313], ["N", 0.1667, 0.6667, 0.2455], ["N", 0.3333, 1.0, 0.2455], ["N", 0.1667, 0.1667, 0.2455], ["N", 0.3333, 0.5, 0.2455], ["N", 0.5, 0.8333, 0.2455], ["N", 0.5, 0.3333, 0.2455], ["N", 0.6667, 0.6667, 0.2455], ["N", 0.8333, 1.0, 0.2455], ["N", 0.6667, 0.1667, 0.2455], ["N", 0.8333, 0.5, 0.2455], ["N", 0.0, 0.8333, 0.2455], ["N", 1.0, 0.3333, 0.2455], ["H", 0.3333, 1.0, 0.2682], ["H", 0.1667, 0.1667, 0.2682], ["H", 0.3333, 0.5, 0.2682], ["H", 0.5, 0.8333, 0.2682], ["H", 0.6667, 0.6667, 0.2682], ["H", 0.6667, 0.1667, 0.2682], ["H", 0.8333, 0.5, 0.2682], ["H", 0.0, 0.8333, 0.2682], ["H", 1.0, 0.3333, 0.2682], ["O", 0.0023, 0.5021, 0.9581], ["O", 0.9784, 0.7334, 0.7308], ["O", 0.6498, 0.8091, 0.9581], ["O", 0.6148, 0.5225, 0.8352], ["O", 0.8411, 0.2033, 0.796], ["O", 0.5763, 0.0777, 0.9031], ["O", 0.1771, 0.5515, 0.896], ["Zr", 0.7994, 0.5975, 0.7522], ["Sr", 0.9716, 0.3182, 0.7526], ["O", 0.1657, 0.5252, 0.7758], ["Zr", 0.8077, 0.7185, 0.8235], ["Zr", 0.9965, 0.9322, 0.7587], ["Zr", 0.3236, 0.5589, 0.7528], ["O", 0.9959, 0.9846, 0.9597], ["O", 0.3693, 0.4379, 0.7859], ["O", 0.8366, 0.4689, 0.7728], ["O", 0.3016, 0.1768, 0.6668], ["O", 0.6434, 0.7691, 0.8408], ["O", 0.5092, 0.5064, 0.6656], ["O", 0.8254, 0.9377, 0.7825], ["O", 0.6825, 0.5055, 0.7165], ["Zr", 0.4967, 0.6, 0.8151], ["O", 0.3267, 0.8468, 0.9119], ["Zr", 0.6513, 0.8091, 0.7561], ["O", 0.5049, 0.4968, 0.9572], ["O", 0.2041, 0.329, 0.96], ["O", 0.8937, 0.6171, 0.8412], ["Zr", 0.6446, 0.9736, 0.9357], ["Zr", 0.9157, 0.0997, 0.8135], ["O", 0.008, 0.4713, 0.7128], ["Zr", 0.4517, 0.8647, 0.6973], ["O", 0.1477, 0.8138, 0.9598], ["O", 0.1306, 0.0032, 0.7208], ["O", 0.856, 0.3637, 0.9057], ["O", 0.6678, 0.6443, 0.7827], ["O", 0.3051, 0.6866, 0.7216], ["O", 0.4172, 0.1883, 0.7842], ["Zr", 0.6326, 0.6501, 0.9258], ["Zr", 0.7516, 0.2038, 0.8779], ["Zr", 0.184, 0.2089, 0.6988], ["Zr", 0.2881, 0.2495, 0.8016], ["O", 0.9921, 0.0033, 0.6698], ["O", 0.7763, 0.1963, 0.7141], ["O", 0.8122, 0.0707, 0.9044], ["O", 0.5934, 0.8008, 0.9022], ["O", 0.626, 0.9263, 0.7241], ["O", 0.4189, 0.2239, 0.9014], ["O", 0.1774, 0.978, 0.9114], ["Zr", 0.8585, 0.3465, 0.6836], ["O", 0.7727, 0.0668, 0.8486], ["O", 0.9818, 0.3792, 0.8564], ["Zr", 0.3159, 0.0647, 0.7471], ["O", 0.6806, 0.3392, 0.9603], ["O", 0.7089, 0.359, 0.6623], ["O", 0.3376, 0.5442, 0.8437], ["Zr", 0.385, 0.0454, 0.9259], ["O", 0.815, 0.8338, 0.7265], ["Sr", 0.0986, 0.6848, 0.7939], ["Zr", 0.6446, 0.6408, 0.6922], ["O", 0.5321, 0.6455, 0.7283], ["O", 0.3421, 0.6937, 0.6653], ["O", 0.4764, 0.7264, 0.7832], ["O", 0.6981, 0.5129, 0.9044], ["Zr", 0.8116, 0.0364, 0.6972], ["O", 0.8353, 0.8095, 0.9053], ["O", 0.9208, 0.9199, 0.8442], ["Zr", 0.1855, 0.5255, 0.6896], ["O", 0.1717, 0.348, 0.6669], ["O", 0.0307, 0.4917, 0.6588], ["O", 0.1802, 0.2781, 0.8985], ["O", 0.6505, 0.2871, 0.8569], ["O", 0.6668, 0.8399, 0.6703], ["Zr", 0.0037, 0.8485, 0.9336], ["O", 0.0932, 0.1244, 0.7821], ["O", 0.0032, 0.6622, 0.9103], ["O", 0.51, 0.0094, 0.6658], ["Sr", 0.6696, 0.2844, 0.8026], ["O", 0.9861, 0.1309, 0.7207], ["Zr", 0.0115, 0.8353, 0.6906], ["Sr", 0.3909, 0.763, 0.8694], ["O", 0.3727, 0.2713, 0.8423], ["O", 0.1711, 0.7115, 0.8471], ["Sr", 0.1704, 0.0719, 0.8664], ["O", 0.4938, 0.9985, 0.9591], ["Zr", 0.5446, 0.387, 0.8716], ["Zr", 0.8193, 0.4821, 0.9351], ["O", 0.3494, 0.1706, 0.9576], ["O", 0.4634, 0.4942, 0.9003], ["Zr", 0.7682, 0.9056, 0.875], ["O", 0.1504, 0.8259, 0.6665], ["O", 0.318, 0.6566, 0.9602], ["O", 0.4145, 0.9983, 0.7222], ["O", 0.8554, 0.1759, 0.6625], ["Sr", 0.5137, 0.2392, 0.6928], ["Zr", 0.3437, 0.3303, 0.9314], ["Zr", 0.0122, 0.5774, 0.8697], ["O", 0.823, 0.6616, 0.9569], ["Sr", 0.9951, 0.2723, 0.9344], ["O", 0.2208, 0.4053, 0.7219], ["Zr", 0.1697, 0.3954, 0.8649], ["Zr", 0.1886, 0.6725, 0.9341], ["O", 0.3423, 0.2408, 0.7268], ["O", 0.9242, 0.7596, 0.7867], ["O", 0.1742, 0.928, 0.7743], ["O", 0.8327, 0.6956, 0.6672], ["O", 0.7892, 0.1171, 0.9619], ["O", 0.1116, 0.23, 0.8343]]}, "definitions": "The barrier for holes is the channel's valence edge less the insulator's, and that for electrons is the insulator's conduction edge less the channel's. By our own rule, the glass's valence edge passes over one filled level for every 20 anions, which in oxides usually puts it 0.2 to 0.7 eV under the highest, and with nitrogen can put it further. Its conduction edge passes over up to as many empty levels that are spread over fewer than ten atoms.", "run_times": ["r²SCAN and HSE06 on the channel's crystal (4 atoms): 11 s on 16 vCPUs (Intel Xeon).", "melt, quench and vibrations of the glass with PET-MAD, 6 runs (98 atoms): 1,783 to 4,442 s each on 4 vCPUs (AMD EPYC).", "r²SCAN relaxation of the glass in the DFT code, 6 runs (98 atoms): 86 to 854 s each on 16 vCPUs (AMD EPYC).", "levels of the glass in the DFT code, once with HSE06 and twice with dielectric-dependent PBE0, 6 runs (98 atoms): 192 to 297 s each on 16 vCPUs (AMD EPYC, Intel Xeon).", "melt and quench of the insulator on the channel with PET-MAD, 10 runs (275 atoms): 1,484 to 3,300 s each on 16 vCPUs (AMD EPYC).", "r²SCAN relaxation of the stack in the DFT code, 10 runs (365 atoms): 308 to 702 s each on 16 vCPUs (AMD EPYC, Intel Xeon)."]}